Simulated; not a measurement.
{"property": "binding of a point defect to a dislocation", "host": "InP", "host_structure": "zinc-blende", "dislocation": "30° Shockley partial", "burgers_vector": "1/6⟨112⟩, 2.41 Å long", "line": "⟨110⟩", "glide_plane": "{111}", "core": "In core", "form": "glide set, with its core atoms paired along the line", "defect": "Au in place of In", "series": ["Substitutes for In, and its vacancy, at the 30° Shockley partial (In core) in InP, by defect", "Au in place of In at the dislocations of InP, by dislocation"], "definition": "The defect's energy in the perfect crystal less that at its best place found at the core, each over the same cell without it, so that a positive value means attraction. The defect is defined by the atoms added and removed, and may take any shape. The main value has the Fermi level 65% of the way up each method's own gap, which is about as near to the middle as the clean cores stay neutral in HSE06, and on each side the charge that HSE06 makes stable there, among those found. The cores' own bands keep their filling.", "cell": "A periodic cell of 576 atoms, 16.7 Å long along the line, has two straight dislocations of opposite sign, joined by a ribbon of intrinsic stacking fault. Each lies 20 Å from the nearest other, and the cell was strained to cancel its mean stress, except along the line. The two cores are chemically unlike, and can carry opposite charges, which shifts each one's electrostatic potential. One dislocation takes the defect.", "method": "Plane-wave PAW DFT in our DFT code, at 0 K, with no vibrations or spin–orbit coupling. Every run has a cutoff of 330 eV (the middle of its fade, and below the program's default for many elements) and Gaussian smearing of 0.01 eV. r²SCAN relaxed the structures, at its own lattice. The values in HSE06 and a dielectric-dependent r²SCAN hybrid (10.3% exact exchange, which is 1/ε∞ in r²SCAN) are single points on those. Each supercell's energy follows our DFT code's search for lower electronic states, magnetic ones included. The reference is a perfect supercell of 576 atoms with the same length along the line. Forces are under 0.02 eV/Å, at the k-point (¼, ¼, ¼). Charged cells have Kumagai and Oba's correction, with r²SCAN's static permittivity (a mean of 12.7), and the two cells are aligned by the potential at the atoms farthest from the cores. A charge counts only where our own test finds its carriers bound to the defect, and not spread through the cell or along a core. A carrier that only a hybrid's own relaxation would trap is missed.", "search": "At the core the learned potential PET-MAD made 62 relaxations, from unlike sites and from random leaps. At each charge of the main search another learned potential relaxed 42 starts. DFT relaxed 22 structures: the lowest of those and some sites picked for their strain or bonding, and at other charges its own lowest and some with a bond opened, and some for their likeness to the crystal's best. The perfect crystal was searched likewise, with 9 in DFT.", "known_errors": "This kind of calculation missed its small check against measurements. In Si, r²SCAN binds neutral O 44% and neutral B 90% more strongly than measured, and neutral Au 53% more weakly, though measurements average over sites. A weaker check of sites, mostly against images of nitride alloys, passed with 9 of 10: in eight cases in GaN, AlN and diamond (four from one experiment) r²SCAN puts the solute on the observed side of the core, as its size alone would, and in GaN it picks the dislocation that gathers more Al, but not the one that gathers more Mg. Binding energies in other hosts, and the charge levels, are unchecked. In 15 repeats, a cell with 1.8 times the atoms changed r²SCAN's binding by 0.025 eV (3%) on average, and by up to 0.08 eV (20%) for a charged dopant in GaAs. In 5, a longer line changed it by 0.016 eV (1%) on average. In 29 random cases, two searches from different seeds, one twice as wide and neither with exchanges of atoms, gave main values within 0.05 eV in 25. For a vacancy and an interstitial in SiC they differed by 0.6 and 0.7 eV (19 and 66%). In 6 cases the energy at some charge differed by over 0.1 eV, so the other charges and the levels are less sure. On 67 bindings in 14 semiconductors, r²SCAN in VASP differed by 0.024 eV (2%) on average, and at most by 0.18 eV (43%), for Cu in InP. That leaves out five in which VASP ended in another spin state, and those in which it gave no value. In 58 tests of r²SCAN, PBEsol and RPBE on small cells, these settings gave forces within 0.5% of those at 600 eV with the default cores.", "charge": {"at_the_core": 0, "in_the_perfect_crystal": -2}, "binding_energy_eV": {"r²SCAN": 1.54, "HSE06": 1.7, "dielectric-dependent r²SCAN hybrid": 1.54}, "agreement": "All find attraction. They span 0.16 eV, or 10% of their mean size.", "by_charge": {"+3": {"r²SCAN at the core": "3 P at 2.35–2.46 Å, 1.0 μB, but not stable while the clean core is neutral, so the core itself may hold these carriers", "r²SCAN in the perfect crystal": "leaves holes in a band"}, "+2": {"r²SCAN at the core": "3 P at 2.37–2.38 Å, 0.0 μB, but not stable while the clean core is neutral, so the core itself may hold these carriers", "r²SCAN in the perfect crystal": "4 P at 2.43–2.44 Å, 0.0 μB, and metastable, as freeing carriers to a band gains 0.10 eV"}, "+1": {"r²SCAN at the core": "3 P at 2.36–2.39 Å, 1.0 μB, but not stable while the clean core is neutral, so the core itself may hold these carriers", "r²SCAN in the perfect crystal": "4 P at 2.43–2.45 Å, 3.0 μB"}, "0": {"r²SCAN at the core": "3 P at 2.36–2.39 Å, 0.0 μB", "r²SCAN in the perfect crystal": "4 P at 2.44–2.45 Å, 0.0 μB", "binding_eV": {"r²SCAN": 1.9, "HSE06": 2.22}}, "−1": {"r²SCAN at the core": "4 P at 2.44–2.47 Å, 1.0 μB, and metastable, as freeing carriers to a band gains 0.90 eV", "r²SCAN in the perfect crystal": "4 P at 2.45 Å, 1.0 μB"}, "−2": {"r²SCAN at the core": "4 P at 2.42–2.48 Å, 0.0 μB, and metastable, as freeing carriers to a band gains 1.10 eV", "r²SCAN in the perfect crystal": "4 P at 2.44–2.45 Å, 0.0 μB"}}, "charge_levels": {"about": "Transitions between the charges that count, in eV above the perfect crystal's valence edge, so with no shallow, hydrogen-like ones. HSE06 has only the charges that r²SCAN makes stable, or nearly so, in or near its gap, at the core or in the crystal. The core's are given only within the window in which the clean core stays neutral, as judged by the clean array's bands and by opening a bond to trap two carriers.", "r²SCAN": {"crystal's_gap": 1.03, "in_the_perfect_crystal": {"+1/0": 0.04, "0/−1": 0.31, "−1/−2": 0.67}, "window": [0.56, 1.01], "at_the_core": "none found", "binding_eV_with_the_Fermi_level_at_the_window's_ends": [1.66, 0.86]}, "HSE06": {"crystal's_gap": 1.36, "in_the_perfect_crystal": {"+1/0": 0.08, "0/−1": 0.42, "−1/−2": 0.83}, "window": [0.83, 1.33], "at_the_core": "none found", "binding_eV_with_the_Fermi_level_at_the_window's_ends": [1.81, 0.81]}}, "by_place": {"about": "r²SCAN's binding at each unlike place that it relaxed, with the charge 0 there and in the perfect crystal. It leaves out 1 where the defect didn't hold that charge or the other dislocation changed, which may be lower.", "columns": ["x from the core's middle (Å)", "y", "the clean site's volume (% over the crystal's)", "nearest atoms", "binding (eV)"], "rows": [[0.1, 0.8, 5.0, "3 P at 2.36–2.39 Å", 1.9], [0.1, 0.8, 4.2, "3 P at 2.36–2.39 Å", 1.9], [-2.8, 0.5, -0.6, "4 P + 1 In at 2.45–2.87 Å", 1.06], [-1.1, 4.1, -4.1, "4 P at 2.42–2.48 Å", 1.01]]}, "structures_in_r²SCAN": {"about": "Of the main states. Atoms are given in Å from the guest, with z along the line, and at the core y normal to {111}. The crystal's nearest neighbours are 2.56 Å apart. A Löwdin charge depends on its basis, and suits only a comparison of the two places.", "clean_core": {"period_ang": 8.35, "in_8.35_ang_of_line": {"rings_of_3_4_5_or_7_atoms": {"5": 3}, "atoms_without_their_four_usual_neighbours": {"In bonded to 1 In and 3 P": 2}}, "shortest_and_longest_bonds_ang": {"In–P": [2.51, 2.65], "In–In": [2.8, 2.8]}, "least_and_greatest_bond_angle_deg": [89, 128]}, "at_the_core": {"ang_from_the_core's_middle": 0.8, "side": "the extra half-plane's (compressed)", "clean_site's_Voronoi_volume_percent_over_the_crystal's": 5.0, "clean_site's_neighbours": {"In": 1, "P": 3}, "electron's_potential_energy_at_the_clean_site_over_the_far_atoms'_eV": 0.58, "nearest_atoms": "3 P at 2.36–2.39 Å", "ang_off_its_site": 0.6, "host_atoms_that_moved_over_0.3_bonds": 0, "Lowdin_charge_e": 0.56, "moment_added_to_the_cell_muB": 0.0, "atoms": ["Au 0.00 0.00 0.00", "P -2.06 -1.07 0.42", "P 2.04 -1.07 -0.58", "P 0.03 2.39 -0.03", "In 3.33 -0.23 1.45", "In -3.24 -0.24 -1.71", "In -0.04 0.00 3.94", "In -1.14 3.22 -2.07", "In -1.19 3.28 1.97", "In 2.37 3.26 -0.26", "In -1.89 -3.59 0.68", "In 1.89 -3.58 -0.93", "In -3.43 -0.24 2.36", "In 3.41 -0.24 -2.52", "P 2.16 -1.11 3.60", "P -2.06 -1.05 -3.84", "P 3.55 2.32 1.79"]}, "in_the_perfect_crystal": {"nearest_atoms": "4 P at 2.44–2.45 Å", "ang_off_its_site": 0.01, "host_atoms_that_moved_over_0.3_bonds": 0, "Lowdin_charge_e": 0.66, "moment_added_to_the_cell_muB": 0.0, "charge_correction_eV": 0.22, "atoms": ["Au 0.00 0.00 0.00", "P 0.01 2.44 0.00", "P -2.30 -0.82 0.00", "P 1.15 -0.82 1.99", "P 1.15 -0.82 -2.00", "In -1.16 3.38 -2.03", "In -1.16 3.38 2.02", "In -3.57 -0.04 -2.03", "In -3.58 -0.04 2.02", "In 3.54 -0.04 2.09", "In 0.05 -0.04 4.11", "In 2.34 3.38 0.00", "In 1.21 -3.33 2.09", "In -2.41 -3.34 0.00", "In 3.54 -0.04 -2.10", "In 0.05 -0.04 -4.12", "In 1.21 -3.33 -2.10"]}}, "run_times": ["r²SCAN relaxation of the host alone in the dipole's cell, with a search for lower electronic states, in our DFT code (576 atoms): 53 s on one H100.", "a search of a defect's sites and shapes, with the learned potential PET-MAD, 2 runs (576 atoms): 163 to 194 s each on 16 vCPUs (AMD EPYC, Intel Xeon).", "r²SCAN relaxation of the defect in the dipole's cell, with a search for lower electronic states, in our DFT code, 22 runs (576 atoms): 67 to 404 s each on one H100.", "relaxations with a learned potential, and not DFT, 12 runs (576 atoms): 3 to 10 s each on one shared H100.", "r²SCAN relaxation of the host after the guest has left, in the dipole's cell, with a search for lower electronic states, in our DFT code, 2 runs (576 atoms): 64 to 76 s each on one H100.", "HSE06 single point of the defect in the dipole's cell, with a search for lower electronic states, in our DFT code, 5 runs (576 atoms): 129 to 137 s each on one H100.", "HSE06 single point of the host alone in the dipole's cell, with a search for lower electronic states, in our DFT code (576 atoms): 116 s on one H100.", "r²SCAN relaxation of carriers that the clean core traps, in the dipole's cell, with a search for lower electronic states, in our DFT code, 2 runs (576 atoms): 49 to 128 s each on one H200.", "HSE06 single point of carriers that the clean core traps, in the dipole's cell, with a search for lower electronic states, in our DFT code (576 atoms): 108 s on one H200.", "dielectric-dependent r²SCAN hybrid single point of the defect in the dipole's cell, with a search for lower electronic states, in our DFT code (576 atoms): 172 s on one H100.", "dielectric-dependent r²SCAN hybrid single point of the host alone in the dipole's cell, with a search for lower electronic states, in our DFT code (576 atoms): 146 s on one H200.", "r²SCAN relaxation of the host alone in the perfect supercell, with a search for lower electronic states, in our DFT code (576 atoms): 46 s on one H100.", "r²SCAN relaxation of the defect in the perfect supercell, with a search for lower electronic states, in our DFT code, 9 runs (576 atoms): 68 to 383 s each on one H100.", "HSE06 single point of the defect in the perfect supercell, with a search for lower electronic states, in our DFT code, 5 runs (576 atoms): 136 to 1,619 s each on one H100.", "HSE06 single point of the host alone in the perfect supercell, with a search for lower electronic states, in our DFT code (576 atoms): 111 s on one H200.", "dielectric-dependent r²SCAN hybrid single point of the defect in the perfect supercell, with a search for lower electronic states, in our DFT code (576 atoms): 168 s on one H100.", "dielectric-dependent r²SCAN hybrid single point of the host alone in the perfect supercell, with a search for lower electronic states, in our DFT code (576 atoms): 148 s on one H200."]}